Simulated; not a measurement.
{"material": "amorphous SiO₂/largely crystalline HfO₂ with an oxide layer of 75% Al and 25% B", "family": "dipole layers between amorphous silica and largely crystalline hafnia", "design": {"dopant": "Al", "codopant": "B", "share": 25}, "added_cations_1e14_per_cm2": {"Al": 5.44, "B": 1.81}, "method": "Learned potentials made this structure. NEP89 quenched the two films, and PET-MAD relaxed them, and then, with every mass set to 25 u, melted the middle of the stack at 5000 K, held it at 3200 K for 4.5 ps, cooled it to 1400 K in 9 ps and then to 100 K, and relaxed it. r²SCAN at 500 eV (PAW, Γ point, dipole correction) then relaxed it for up to 12 steps, towards 0.12 eV/Å. Atoms tagged 0 stayed where the potentials put them, and those tagged 2 moved as one body. The undoped stacks' and crystalline oxides' values were calculated beforehand in the DFT code, with the same PAW files. A threshold shift is the vacuum step of a blank, which is the same stack with a layer of HfO₂, less this stack's.", "check_against_measurements": "This method missed its check: for six elements, differences between mean shifts were 0.32 V off, where 0.25 was allowed and predicting no change gives 0.44. That supports a large change's direction, and not its size. The other quantities are unchecked. Measured with Al alone, in other stacks: +40 mV for each 10¹⁴/cm² (Suarez-Segovia et al., IEEE Electron Device Letters), and +0.12 V for 0.56 nm of its oxide (Zheng et al., IEEE Transactions on Electron Devices, 2022). No measured shift was compared for B.", "limits": "There is no silicon channel, gate metal or fixed charge, and the layer was put at the interface by hand. The potentials have no explicit long-range electrostatics. PET-MAD's energies favour large dipoles more than r²SCAN's do, so it probably exaggerates differences between layers. The slab's free faces can set its gap. The melt's height is fixed by an assumed volume for each oxide, which the added thickness mostly repeats.", "note": "This is one small glass. Its step scatters from glass to glass by 0.6 to 1.2 V, depending on the layer, so only the mean of many is a prediction. A state's shares are as the DFT code divides it among the atoms, and another division would give other shares.", "zero_of_the_shifts": "The blank only adds HfO₂ to HfO₂, which should shift nothing, yet its vacuum step lies 0.26 ± 0.05 V from that of the stack with no layer, for an unknown cause. So the zero of these shifts is unsure by about that much, and those from the blank were mostly more negative than the measured ones.", "threshold_shift_of_all_cells_V": {"mean": 0.13, "standard_error": 0.077, "cells": 128, "mean_from_the_stack_with_no_layer": 0.394}, "r2SCAN": {"vacuum_step_hafnia_less_silica_eV": -0.932, "slab_gap_eV": 4.021, "highest_filled_state_shares": {"Si": 0.0, "O": 0.94, "Hf": 0.03, "Al": 0.02, "B": 0.0}, "lowest_empty_state_shares": {"Si": 0.0, "O": 0.39, "Hf": 0.61, "Al": 0.0, "B": 0.0}, "threshold_shift_V": -0.684, "largest_force_left_eV_per_angstrom": 1.49, "dopants": {"Al": {"effective_coordination_number": 4.32, "oxygen_bond_angstrom": 1.801, "share_of_its_oxygens_on_Si": 0.14, "share_of_its_oxygens_on_Hf": 0.77}, "B": {"effective_coordination_number": 2.93, "oxygen_bond_angstrom": 1.372, "share_of_its_oxygens_on_Si": 0.17, "share_of_its_oxygens_on_Hf": 0.5}}, "Si_O_Si_bridges": 46, "oxygens_on_one_Si": 4, "O_O_bonds": 0}, "structure_from_the_learned_potentials": {"cell_angstrom": [10.5, 10.5, 28.0], "elements": "Si O Si O O O O O O Si O O O O Si Si O Si O Si O O O O Si O Si Si O O Si O O Si Si Si O O O Si O Si O O O Si Si Si Si O O O O O O O O O O O Si Si O O Si O O Si O O O O Hf O O O O O O O O O O O Hf Hf Hf O Hf O O O O O Hf Hf O O Hf O Hf O O O Hf O O O O Hf Hf O O Hf O O O O Hf Hf O O Hf Hf O O Hf O O Hf O O O Hf Hf O O O Hf O Hf O Hf O O O O O Al O O Al O O Al Al O B O B Al O O Al", "tags": "11101010110010101110000110000110000010011010110111100110111000100001110011112122211211121222111221212222121122212221211121121112211112211221222211111111111111111111", "positions_angstrom": [[6.175, 9.8, 10.545], [0.008, 0.742, 10.125], [2.442, 8.628, 11.388], [9.895, 1.526, 5.968], [5.91, 2.75, 12.039], [2.95, 8.216, 5.246], [1.559, 9.912, 11.799], [3.954, 6.67, 8.671], [8.058, 1.466, 11.85], [0.226, 0.293, 11.688], [7.539, 0.433, 5.199], [5.524, 9.154, 5.171], [1.469, 7.352, 11.404], [8.316, 4.594, 7.611], [7.938, 0.098, 12.67], [4.426, 3.384, 8.494], [3.356, 1.935, 12.201], [7.251, 4.37, 8.833], [1.673, 2.602, 10.379], [0.412, 2.685, 6.511], [1.203, 8.597, 7.157], [1.874, 0.763, 8.135], [1.94, 2.366, 6.094], [7.419, 5.556, 9.962], [8.317, 5.59, 11.363], [10.326, 4.081, 5.946], [7.068, 9.426, 5.641], [8.041, 10.284, 8.241], [0.317, 2.795, 8.14], [5.52, 8.54, 9.812], [1.886, 2.656, 12.016], [9.375, 7.399, 7.191], [2.1, 6.208, 6.74], [9.219, 7.242, 5.574], [4.06, 9.236, 5.9], [2.875, 1.327, 6.945], [1.777, 4.044, 12.761], [3.12, 4.274, 8.165], [8.546, 5.795, 5.249], [7.403, 2.864, 11.39], [6.806, 9.501, 12.061], [1.636, 7.568, 5.967], [7.82, 6.524, 12.548], [5.764, 4.244, 8.14], [7.408, 3.012, 9.767], [4.676, 2.015, 11.283], [8.265, 1.59, 6.076], [4.179, 8.255, 8.923], [0.514, 6.747, 10.27], [4.397, 2.962, 10.027], [7.53, 10.187, 9.749], [0.289, 7.352, 5.041], [3.415, 0.221, 5.902], [9.846, 5.865, 10.898], [2.995, 8.848, 9.865], [9.588, 9.929, 7.905], [8.278, 4.063, 11.984], [5.147, 0.529, 10.766], [9.473, 10.079, 12.479], [7.849, 1.303, 7.655], [10.303, 8.498, 7.955], [2.657, 5.803, 8.215], [1.417, 5.9, 9.24], [7.112, 9.356, 7.273], [8.732, 4.411, 6.068], [4.313, 8.902, 7.452], [8.168, 8.371, 5.04], [0.973, 1.718, 9.189], [0.588, 1.671, 12.571], [10.401, 8.043, 9.491], [4.19, 2.051, 7.591], [7.878, 3.098, 5.575], [4.67, 9.966, 17.508], [5.601, 6.435, 16.951], [0.883, 5.699, 19.296], [0.699, 7.74, 16.203], [0.86, 4.228, 22.959], [3.748, 4.375, 14.988], [4.361, 4.229, 22.96], [0.86, 9.478, 22.96], [9.612, 1.819, 20.95], [8.259, 2.351, 15.296], [1.142, 5.447, 15.424], [7.861, 9.476, 22.959], [5.919, 8.806, 14.145], [5.541, 4.867, 15.917], [5.963, 7.12, 18.771], [4.362, 9.477, 22.96], [2.626, 6.994, 18.834], [6.112, 9.794, 21.14], [6.109, 1.821, 20.95], [9.612, 9.794, 21.139], [9.084, 8.597, 17.827], [6.371, 3.652, 17.32], [0.148, 1.778, 14.869], [2.61, 8.327, 22.53], [4.358, 7.037, 22.897], [4.982, 7.066, 13.876], [9.612, 3.077, 22.532], [0.969, 8.208, 18.787], [4.362, 5.662, 21.43], [7.863, 4.228, 22.96], [7.864, 7.036, 22.9], [4.362, 1.787, 22.907], [9.705, 6.928, 18.764], [2.611, 4.546, 21.141], [4.566, 1.063, 18.963], [2.869, 2.928, 17.236], [9.612, 4.541, 21.137], [6.112, 3.077, 22.533], [9.612, 8.326, 22.531], [7.711, 0.558, 19.404], [0.861, 7.035, 22.904], [4.363, 0.415, 21.434], [2.605, 7.073, 20.946], [4.41, 5.959, 19.422], [0.862, 1.786, 22.906], [0.314, 0.001, 15.452], [8.511, 3.854, 16.679], [1.156, 4.476, 17.463], [2.613, 1.824, 20.952], [7.198, 0.225, 14.116], [0.479, 9.549, 17.265], [2.611, 3.079, 22.534], [2.572, 0.007, 17.465], [5.155, 2.192, 15.342], [2.435, 1.615, 18.718], [6.112, 4.545, 21.142], [6.112, 7.07, 20.948], [6.532, 2.073, 18.755], [7.796, 6.26, 19.241], [0.798, 0.521, 19.347], [9.497, 0.531, 17.646], [7.862, 0.412, 21.432], [0.861, 5.664, 21.43], [7.397, 7.979, 14.902], [6.459, 9.016, 18.178], [7.861, 1.786, 22.902], [0.863, 0.414, 21.433], [2.699, 5.682, 17.438], [7.864, 5.661, 21.43], [9.614, 7.07, 20.948], [6.111, 8.327, 22.53], [2.612, 9.798, 21.143], [4.915, 9.637, 15.577], [0.789, 2.914, 18.785], [10.422, 3.173, 16.288], [9.696, 5.392, 17.392], [3.482, 2.672, 15.557], [3.702, 8.42, 12.426], [2.032, 2.157, 14.774], [6.736, 1.453, 15.411], [2.693, 6.56, 13.499], [4.074, 8.369, 18.481], [7.978, 10.021, 17.95], [2.296, 5.03, 14.147], [6.686, 0.767, 17.103], [0.381, 6.678, 15.403], [7.431, 5.108, 15.233], [3.764, 7.273, 13.29], [9.875, 1.752, 18.992], [9.831, 6.619, 14.565], [8.444, 2.866, 18.511], [8.159, 6.528, 14.293]]}, "structure_after_r2SCAN": {"cell_angstrom": [10.5, 10.5, 28.0], "elements": "Si O Si O O O O O O Si O O O O Si Si O Si O Si O O O O Si O Si Si O O Si O O Si Si Si O O O Si O Si O O O Si Si Si Si O O O O O O O O O O O Si Si O O Si O O Si O O O O Hf O O O O O O O O O O O Hf Hf Hf O Hf O O O O O Hf Hf O O Hf O Hf O O O Hf O O O O Hf Hf O O Hf O O O O Hf Hf O O Hf Hf O O Hf O O Hf O O O Hf Hf O O O Hf O Hf O Hf O O O O O Al O O Al O O Al Al O B O B Al O O Al", "tags": "11101010110010101110000110000110000010011010110111100110111000100001110011112122211211121222111221212222121122212221211121121112211112211221222211111111111111111111", "positions_angstrom": [[6.207, 9.749, 10.519], [0.025, 0.747, 10.082], [2.498, 8.632, 11.309], [9.895, 1.526, 5.968], [6.028, 2.619, 11.999], [2.95, 8.216, 5.246], [1.721, 9.978, 11.684], [3.954, 6.67, 8.671], [8.247, 1.457, 11.718], [0.354, 0.285, 11.613], [7.539, 0.433, 5.199], [5.524, 9.154, 5.171], [1.447, 7.418, 11.424], [8.316, 4.594, 7.611], [8.152, 0.07, 12.491], [4.426, 3.384, 8.494], [3.47, 1.828, 12.16], [7.251, 4.379, 8.826], [1.76, 2.528, 10.353], [0.412, 2.685, 6.511], [1.203, 8.597, 7.157], [1.874, 0.763, 8.135], [1.94, 2.366, 6.094], [7.433, 5.568, 9.948], [8.37, 5.584, 11.319], [10.326, 4.081, 5.946], [7.068, 9.426, 5.641], [8.041, 10.284, 8.241], [0.317, 2.795, 8.14], [5.546, 8.49, 9.792], [1.989, 2.535, 11.989], [9.375, 7.399, 7.191], [2.1, 6.208, 6.74], [9.219, 7.242, 5.574], [4.06, 9.236, 5.9], [2.875, 1.327, 6.945], [1.938, 3.946, 12.661], [3.12, 4.274, 8.165], [8.546, 5.795, 5.249], [7.499, 2.834, 11.335], [6.926, 9.508, 11.999], [1.636, 7.568, 5.967], [7.99, 6.557, 12.514], [5.764, 4.244, 8.14], [7.455, 3.015, 9.722], [4.766, 1.958, 11.226], [8.265, 1.59, 6.076], [4.198, 8.24, 8.904], [0.536, 6.765, 10.274], [4.47, 2.97, 10.028], [7.564, 10.152, 9.742], [0.289, 7.352, 5.041], [3.415, 0.221, 5.902], [9.892, 5.82, 10.836], [2.972, 8.83, 9.764], [9.588, 9.929, 7.905], [8.302, 4.069, 11.942], [5.192, 0.485, 10.658], [9.627, 9.956, 12.291], [7.849, 1.303, 7.655], [10.303, 8.498, 7.955], [2.657, 5.803, 8.215], [1.45, 5.926, 9.256], [7.112, 9.356, 7.273], [8.732, 4.411, 6.068], [4.313, 8.902, 7.452], [8.168, 8.371, 5.04], [0.993, 1.716, 9.173], [0.708, 1.588, 12.573], [10.401, 8.043, 9.488], [4.19, 2.051, 7.591], [7.878, 3.098, 5.575], [5.418, 9.948, 17.294], [6.232, 6.502, 16.616], [1.75, 5.663, 18.854], [0.871, 7.392, 16.328], [1.71, 4.21, 22.554], [4.171, 4.191, 14.607], [5.211, 4.21, 22.554], [1.711, 9.459, 22.555], [10.463, 1.8, 20.545], [8.82, 2.292, 15.05], [1.728, 5.448, 15.176], [8.711, 9.458, 22.554], [6.453, 8.723, 14.07], [5.769, 4.762, 15.941], [6.826, 7.128, 18.393], [5.212, 9.458, 22.554], [3.53, 6.857, 18.426], [6.962, 9.776, 20.735], [6.96, 1.803, 20.545], [10.462, 9.775, 20.734], [9.941, 8.864, 17.821], [6.863, 3.632, 17.227], [0.485, 1.397, 15.056], [3.46, 8.308, 22.125], [5.208, 7.018, 22.492], [5.34, 7.221, 13.525], [10.462, 3.059, 22.127], [1.953, 8.171, 18.445], [5.212, 5.643, 21.024], [8.714, 4.209, 22.555], [8.714, 7.017, 22.495], [5.213, 1.769, 22.502], [10.603, 6.972, 18.271], [3.461, 4.528, 20.736], [5.319, 1.019, 18.716], [3.611, 2.896, 16.934], [10.462, 4.523, 20.732], [6.962, 3.058, 22.128], [10.462, 8.308, 22.126], [8.779, 0.659, 18.967], [1.712, 7.017, 22.499], [5.213, 0.396, 21.029], [3.456, 7.054, 20.541], [5.288, 5.864, 19.025], [1.712, 1.768, 22.5], [1.115, -0.467, 15.137], [9.104, 3.911, 16.341], [1.875, 4.404, 17.11], [3.463, 1.806, 20.547], [7.619, 0.151, 14.009], [1.293, 9.536, 17.051], [3.462, 3.06, 22.129], [3.338, -0.02, 17.189], [5.668, 2.15, 15.147], [3.17, 1.593, 18.38], [6.963, 4.526, 20.737], [6.962, 7.051, 20.543], [7.268, 2.102, 18.456], [8.655, 6.326, 18.815], [1.467, 0.463, 18.882], [10.337, 0.739, 16.928], [8.713, 0.393, 21.027], [1.711, 5.645, 21.025], [7.889, 7.898, 14.934], [7.284, 9.032, 17.811], [8.712, 1.767, 22.497], [1.713, 0.396, 21.028], [3.619, 5.498, 16.993], [8.714, 5.642, 21.025], [10.465, 7.051, 20.543], [6.962, 8.308, 22.125], [3.463, 9.78, 20.738], [5.393, 9.617, 15.385], [1.506, 2.863, 18.423], [10.982, 3.231, 15.986], [10.377, 5.286, 17.14], [3.947, 2.489, 15.196], [3.822, 8.465, 12.232], [2.37, 1.905, 14.746], [7.26, 1.483, 15.168], [3.231, 6.309, 12.959], [4.909, 8.334, 18.259], [8.728, 10.094, 17.54], [2.747, 4.935, 13.835], [7.38, 0.778, 16.833], [0.695, 6.432, 15.316], [7.672, 4.96, 15.06], [4.12, 7.276, 12.932], [10.536, 1.75, 18.614], [10.127, 6.256, 14.51], [9.135, 2.923, 18.144], [8.437, 6.391, 14.227]]}, "run_times": ["melt and quench of 2 cells with the learned potential PET-MAD, 64 runs (164 atoms): 2,180 to 7,327 s each on 4 vCPUs (AMD EPYC, Intel Xeon).", "r²SCAN relaxation, 128 runs (164 atoms): 112 to 1,046 s each on 16 vCPUs (AMD EPYC, Intel Xeon).", "HSE06 single point, 4 runs (164 atoms): 366 to 703 s each on 16 vCPUs (AMD EPYC)."]}